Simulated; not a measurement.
{"formula": "Zr2O(AsO4)2", "space_group": "C2/m", "property": "Seebeck coefficient against doping and temperature", "of": {"carriers": "holes"}, "method": {"name": "Boltzmann equation at a constant relaxation time, on r²SCAN's bands with spin–orbit coupling", "program": "The DFT code and BoltzTraP2 26.3.1", "known_error": "In our only tests with gaps over 1 eV in r²SCAN, on three oxides and TiCoSb, whose gaps reach 2.2 eV, it fell short of all 14 measured coefficients, typically by a third."}, "notes": ["BoltzTraP2 interpolated the bands from 192 k-points that symmetry leaves distinct, and misses further points near the edges by about 2 meV.", "Each mass is that of one parabolic band with as many holes and the same conductivity or Seebeck coefficient.", "The values without an axis are for grains of all orientations side by side. In so low a symmetry the axes are the conductivity's principal ones, which are found anew at each doping and temperature.", "While one sign of carrier conducts, the coefficient depends on how the relaxation time changes with energy, and not on its length. The second set of values has scattering in proportion to the density of states, which in doped crystals missed measurements by more, nearly always falling short, and sometimes had the wrong sign.", "Doping only moves the Fermi level in the static crystal's bands, which is crude at 10²¹ per cm³. Phonon drag and polarons are left out, and whether the crystal can be so doped or so heated isn't calculated.", "The remaining notes are on the crystal's structure and ground state.", "The gap in r²SCAN is typically 20 to 30% too narrow, by our tests."], "caution": "Some of these results are doubtful; see the notes after them.", "values": {"net_doping_per_cm3": [1e+18, 1e+19, 1e+20, 1e+21], "seebeck_coefficient_microvolt_per_K": {"300 K": [705, 507, 309, 122], "600 K": [779, 580, 383, 189], "900 K": [816, 617, 419, 222]}, "seebeck_coefficient_with_scattering_by_density_of_states_microvolt_per_K": {"300 K": [677, 479, 282, 96], "600 K": [741, 543, 345, 149], "900 K": [779, 580, 382, 184]}, "seebeck_coefficient_by_axis_microvolt_per_K": {"best conducting": {"300 K": [714, 516, 318, 130], "600 K": [783, 585, 387, 192], "900 K": [814, 616, 417, 219]}, "second": {"300 K": [691, 492, 294, 103], "600 K": [768, 570, 372, 182], "900 K": [820, 622, 424, 232]}, "third": {"300 K": [665, 467, 268, 78], "600 K": [754, 556, 359, 178], "900 K": [822, 624, 427, 239]}}, "conductivity_over_relaxation_time_1e18_per_ohm_m_s": {"300 K": [0.0066, 0.066, 0.65, 5.9], "600 K": [0.0053, 0.053, 0.53, 4.9], "900 K": [0.0042, 0.042, 0.42, 3.9]}, "conductivity_over_relaxation_time_by_axis_1e18_per_ohm_m_s": {"best conducting": {"300 K": [0.015, 0.15, 1.4, 14], "600 K": [0.012, 0.12, 1.2, 12], "900 K": [0.0099, 0.099, 0.98, 9.2]}, "second": {"300 K": [0.0034, 0.034, 0.33, 2.7], "600 K": [0.0024, 0.024, 0.24, 2.1], "900 K": [0.0019, 0.019, 0.18, 1.7]}, "third": {"300 K": [0.0019, 0.019, 0.18, 1.2], "600 K": [0.0011, 0.011, 0.11, 0.91], "900 K": [0.00084, 0.0084, 0.083, 0.76]}}, "fermi_level_below_the_valence_band_top_eV": {"300 K": [-0.16, -0.1, -0.03, 0.05], "600 K": [-0.36, -0.24, -0.12, 0.01], "900 K": [-0.59, -0.41, -0.23, -0.04]}, "conductivity_mass_in_electron_masses": {"300 K": [4.3, 4.3, 4.3, 4.8], "600 K": [5.3, 5.3, 5.3, 5.8], "900 K": [6.7, 6.7, 6.8, 7.2]}, "seebeck_mass_in_electron_masses": {"300 K": [5.2, 5.2, 5.1, 4.6], "600 K": [4.6, 4.6, 4.5, 4.4], "900 K": [4.0, 4.0, 4.0, 3.9]}, "highest_power_factor_over_relaxation_time_1e10_W_per_m_K2_s": {"300 K": 9.5, "600 K": 18, "900 K": 19}, "doping_at_that_power_factor_per_cm3": {"300 K": 5e+20, "600 K": 1e+21, "900 K": 1e+21}, "seebeck_coefficient_at_that_power_factor_microvolt_per_K": {"300 K": 172, "600 K": 189, "900 K": 222}, "gap_of_these_bands_eV": 5.13}, "structure": {"cell": {"a": 14.041, "b": 6.864, "c": 10.437, "beta": 132.33}, "sites": [["Zr", "4i", 0.0447, 0, 0.3599], ["Zr", "4i", 0.1502, 0, 0.0946], ["As", "4i", 0.25, 0, 0.8375], ["As", "4i", 0.373, 0, 0.5437], ["O", "4i", 0.042, 0, 0.1564], ["O", "4i", 0.1115, 0, 0.6247], ["O", "4i", 0.168, 0, 0.9055], ["O", "4i", 0.2446, 0, 0.5265], ["O", "4i", 0.3221, 0, 0.3444], ["O", "8j", 0.0377, 0.3003, 0.3509], ["O", "8j", 0.1608, 0.3019, 0.0969]], "relaxed_in": "r²SCAN", "starting_structure": "a guess, made by putting other elements into another crystal's structure, and relaxing or resizing it with learned potentials"}, "ground_state": {"method": "r²SCAN", "program": "dft", "energy_above_hull_meV_per_atom": 0, "magnetic_order": "none"}, "notes_on_the_results": {"notes": ["The bands have a gap of 5.13 eV, against a gap of 5.14 eV without spin–orbit coupling.", "Within 0.3 eV of their top, the valence bands have maxima at the zone-boundary point k = (1, 0, −1) (one valley), at a point near k = (0.06, 0, −0.17) (one valley, 0.10 eV lower), at a point near k = (0.42, 0, −0.04) (2 valleys, 0.14 eV lower) and at the zone-boundary point k = (1, 0, −0.5) (one valley, 0.21 eV lower). Here k is in the reciprocal axes of the conventional cell. Valleys with a barrier of under 15 meV between them count as one.", "The highest power factor is sought among the dopings of 10¹⁷ to 10²¹ per cm³ that give the coefficient the carriers' own sign, and leave the Fermi level within 0.5 eV of the gap. At 600 and 900 K it is still rising at one of those limits.", "The remaining notes are on the crystal's structure and ground state.", "Learned potentials relaxed some other structures of this formula and put them higher, and DFT didn't calculate them, so one may still be lower."]}, "run_times": {"this_property": ["r²SCAN+SOC single point with band energies, 4 runs (26 atoms, 36 k-points): from 16 s (bands at 5 k-points) to 2.3 min (bands at 96 k-points) on 16 vCPUs, summing to 4.1 min.", "BoltzTraP2, band interpolation and Boltzmann transport (26 atoms, 30 bands, 192 irreducible k-points): 7 s on 4 vCPUs (AMD EPYC).", "BoltzTraP2, band interpolation and search for valleys (26 atoms, 30 bands, 192 irreducible k-points): 3 s on 4 vCPUs (AMD EPYC).", "Together these used 66 vCPU-minutes."]}}